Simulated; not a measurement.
{"formula": "Cu3NbSe2S2", "space_group": "Cmm2", "property": "point defect", "of": {"defect": "Mg on Cu's site", "site": ["Cu", "4c", 0.25, 0.25, 0.4815]}, "method": {"name": "r²SCAN supercell at one k-point, searched from several starting structures in PBEsol, corrected for its size, and set against HSE06's band edges", "program": "VASP 6.6.1, with our DFT code for the band edges and the permittivity, our DFT code for the search for higher spins, and pydefect 0.10.1 for the correction"}, "notes": ["Charges from +1 to −1 were calculated, in a supercell of 48 atoms whose images lie 9.8 Å apart. There, at one mean-value k-point, away from Γ, VASP relaxed eleven defect structures with PBEsol, and then, with r²SCAN, the best at each charge that the defect held. A relaxation stops, often at its first step in the second functional, once it is predicted to gain under 4 meV more in the first or 8 meV in the second, and that gain is counted. One that runs out of steps may have up to 50 meV left. The size correction (after Kumagai and Oba) uses a static permittivity of 6.8 to 6.9 by axis. Of two sites it is on the one that is lowest at a charge of +1, by 0.08 eV in PBEsol. Its other charges were started only there, and on another site its levels may differ.", "The remaining notes are on the crystal's structure and ground state.", "r²SCAN puts Cu's and Ag's filled d levels too high, so such a compound's gap is typically 0.6 to 1.1 eV too narrow, and can close."], "caution": "Some of these results are doubtful; see the notes after them.", "values": {"host_band_gap_eV": 2.32, "stable_charges": [1, 0, -1], "further_charges_may_be_stable": true, "transition_levels": [{"charges": "+1/0", "above_valence_band_eV": 1.61, "below_conduction_band_eV": 0.71}, {"charges": "0/-1", "above_valence_band_eV": null, "below_conduction_band_eV": null}], "formation_energy_with_fermi_level_at_valence_band_top_eV": {"+1": 0.54, "0": 2.15, "-1": 4.36}, "formation_energy_with_fermi_level_in_mid_gap_eV": 1.7, "growth_for_these_energies": {"favours_the_defect": "most", "chemical_potentials_from_elements_at_0_K_eV": {"Mg": -2.49, "Cu": 0.0}, "in_equilibrium_with": ["elemental Cu", "solid Cu₃NbSe₃S from OQMD", "solid MgS from the Materials Project", "solid Cu₂Nb₃S₆ from our own calculations"]}, "unpaired_electrons": {"+1": 0, "0": 1, "-1": 2}}, "structure": {"cell": {"a": 7.763, "b": 8.004, "c": 5.568}, "sites": [["Cu", "2a", 0, 0, 0], ["Cu", "4c", 0.25, 0.25, 0.4815], ["Nb", "2a", 0, 0, 0.4952], ["Se", "4d", 0.2585, 0, 0.7445], ["S", "4e", 0, 0.2344, 0.2519]], "relaxed_in": "r²SCAN", "starting_structure": "a calculated one from the Materials Project"}, "ground_state": {"method": "r²SCAN", "program": "our DFT code", "energy_above_hull_meV_per_atom": 0, "magnetic_order": "none"}, "notes_on_the_results": {"notes": ["Aligned by the mean electrostatic potential, HSE06's valence-band top lies 0.52 eV below r²SCAN's, and its conduction-band bottom 0.17 eV above r²SCAN's, whose gap is 1.63 eV with the supercell's settings. Unless it is said below, a deep level stays put while those edges move, so its depth changes by that edge's shift.", "At the level (+1/0) the electron is localised on a single Nb (one with 2 S and 2 Se neighbours), though it is at the point of spreading. Its energy is taken from the orbital that it fills, in the distorted cell with that orbital empty, since r²SCAN would spread it out, and moves with the conduction-band bottom from r²SCAN to HSE06. The level (0/−1) isn't settled, since if the localised electron comes out too deep, it comes out too near the conduction band. The crossing (+1/−1) doesn't depend on that, and lies 1.91 eV above the valence-band top.", "At a charge of +1, it has 2 S at 2.45 Å, 2 Se at 2.59 Å and 2 Nb at 2.96 Å, where Cu had 2 S at 2.33 Å, 2 Se at 2.48 Å and 2 Nb at 2.79 Å. At a charge of −1, with two unpaired electrons and 74% of the atoms' spin on two Nb, it has 2 S at 2.45 Å, 2 Se at 2.59 Å and 2 Nb at 2.92 Å, where Cu had 2 S at 2.33 Å, 2 Se at 2.48 Å and 2 Nb at 2.79 Å. At a charge of 0 the defect has the localised electron. 55% of its orbital is on one Nb. The Nb's 2 bonds to S, of 2.31 to 2.34 Å, change by between −0.01 and +0.05 Å, and its 2 bonds to Se, of 2.43 to 2.47 Å, lengthen by between 0.00 and 0.09 Å.", "Where a closed shell's last filled and first empty orbitals lay close in energy and were at least partly localised, our DFT code relaxed it in r²SCAN both without spin and as a triplet. For the charge of −1, where they lay 0.12 eV apart, the triplet was then relaxed in VASP too, and there it lies 0.46 eV lower than the closed shell once the spread carriers have moved with the band edges (0.13 eV lower before), and so takes its place. No state with opposed spins and no net moment was sought.", "At a charge of 0 the defect can capture a hole from the valence-band top, which frees 1.61 eV. Its luminescence isn't settled, since no structure was found in which the atoms are at rest and the carrier is still tightly trapped in the same way.", "At a charge of −1 the extra electrons spread widely from each of the search's usual starting structures that settled in PBEsol, whose conduction band lies too low. So four distorted starting structures were relaxed again at a k-point where that band lies 0.26 eV higher. None gave a settled structure with those electrons localised in the gap. The triplet at that charge comes from a separate test. A DX centre isn't ruled out.", "These numbers aren't settled, and are only for information. Counted from the valence-band top, the runs put the level (0/−1) at 2.22 eV.", "Each charge's spin was chosen at a k-point that splits degenerate levels, and in PBEsol unless another came close there or a triplet was run as above, so a higher one may be the true one. Only the nearest neighbours are listed, so longer bonds may be left out."], "on_the_method": {"known_error": "Twenty donors' levels were 0.15 eV from measured ones on average, but the seven deeper than 0.1 eV were 0.4 off and the worst 1.4; formation energies were 0.5 eV off for Schottky and Frenkel pairs, nearly all in halides, and a like calculation of neutral oxygen vacancies was 0.8 eV off."}}, "run_times": {"this_property": ["Our DFT code, r²SCAN single point (8 atoms, 48 k-points): 9 s on 4 vCPUs (AMD EPYC).", "Our DFT code, HSE06 single point with band energies (8 atoms, 54 k-points, bands at 7 k-points): 76 s on 16 vCPUs (AMD EPYC).", "Our DFT code, r²SCAN single point with band energies (8 atoms, 108 k-points, bands at 4 k-points): 10 s on 4 vCPUs (AMD EPYC).", "Our DFT code, r²SCAN DFPT Γ-point phonons, permittivity and Born charges with their ground state (8 atoms, 96 k-points, further k-points of its own for the field's response): 42 s on 16 vCPUs (AMD EPYC).", "pydefect, finite-size charge corrections, 20 runs: 1 to 4 s each on 4 vCPUs, summing to 43 s.", "Our DFT code, r²SCAN relaxation of a supercell's atoms, to compare its spins, 2 runs (48 atoms, 1 k-point, 3 steps): 66 s and 5.9 min (spin-polarised) on 4 vCPUs (Intel Xeon).", "Its runs, timed or not, include those on the perfect crystal, and any on an element, but not those behind its hull of competing phases."]}}